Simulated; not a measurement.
{"property": "migration barrier of a dopant or an impurity", "host": "SiC", "host_structure": "3C", "guest": "Cl", "defect": "interstitial Cl", "charge": -1, "unpaired_electrons": 0, "choice_of_charge": "A rough first look in r²SCAN tried the charges +1 and −1. This one was taken as the usual ion. It needn't be the stable one at a given Fermi level.", "definition": "The highest point of the lowest path that was found on which the guest can travel without end in at least one direction, counted from the defect's lowest form (a form is a relaxed local minimum), at a fixed charge and spin. As for diffusion in equilibrium, the path needn't pass through that form, though a guest that starts there has to get out of it first. The guest may take a host atom's site while that atom stays beside it (within 3.3 Å for the lowest form, unless the path has a lower one, and about 4.7 Å on the way, or 0.3 Å more in the larger cell). It leaves out the energy to form the defect, and any trapping at others.", "method": "Plane-wave PAW DFT in our DFT code, on the host's r²SCAN lattice, with the supercell fixed and all atoms free. Forms were relaxed from many starts and joined by climbing-image elastic bands, in r²SCAN at 420 eV, in 128 sites with one mean-value k-point. The search then went on from its low forms and hops in 250 sites with one mean-value k-point. In all it took 58 relaxations and 48 bands in r²SCAN. r²SCAN's barrier is from single points on the deciding structures, at 520 eV with 2×2×2 k-points. HSE06's adds to each of those the change from r²SCAN to HSE06 in the 128-site cell, where both relaxed the forms and the bands. HSE06 had no search of its own. The barrier has no spin polarisation. Single points at 420 eV, with the searches' k-points, then tested the lowest form and the highest saddle against r²SCAN's triplet and, if that lay under 2.5 eV above, against a start with opposite spins. Warnings about magnetism can come from those. A charged cell has a uniform background, and no correction, which would nearly cancel in a barrier. There is no zero-point, thermal, spin–orbit or added dispersion term.", "known_errors": "Against measured barriers of interstitials, r²SCAN missed 13 in covalent semiconductors, mostly silicon, by 0.11 eV on average (at worst 0.75 too low); 5 of H, Li and He in TiO₂, SnO₂ and In₂O₃ by 0.42 eV on average (at worst 1.15 too low); and 10 loosely measured ones, most in nitrides, by 0.43 eV on average (at worst 1.15 too low). HSE06 did about as well. None was of a halogen or in HfO₂, ZrO₂ or Al₂O₃, and a measured barrier can include trapping or be along a harder direction. The search can miss a lower form or path. A second one, with other random starts and twice the effort, moved 3 of 97 barriers by over 0.1 eV. VASP, on the same structures, came within 0.02 eV of 18 r²SCAN barriers of closed-shell defects in hosts with a gap, on average, and 0.11 at worst.", "doubts": ["Some of these results are doubtful; see the notes after them."], "migration_barrier_eV": {"r2SCAN": 1.43, "HSE06": 1.45}, "r2SCAN_barrier_is_for_travel": "in all three dimensions", "directions": {"about": "These are r²SCAN's as relaxed, and those by extent count from form A. Directions and planes are in the conventional cell, and stand for their equivalents, which together may span more dimensions than one path does. All but the lowest had a lighter search, and so are upper bounds.", "r2SCAN_barriers_by_extent_of_travel_eV": {"in all three dimensions": 1.47}}, "path": {"about": "Structures and energies here are r²SCAN's as relaxed, before the final single points, and energies count from form A. A letter stands for all of a form's copies by symmetry, and a hop may be taken either way. Up to five of the lowest forms are listed, with those on the path. Other atoms than those named may lie well off their sites. A hop's end can differ from its form's energy, since with few k-points the copies do, and since nearly alike structures count as one form.", "forms": {"A": {"r2SCAN_energy_eV": 0.0, "is": "Cl between the sites. Nearest to the guest are 1 C at 1.68 Å and 1 Si at 2.00 Å."}, "B": {"r2SCAN_energy_eV": 2.7, "is": "Cl between the sites. Nearest to the guest are 4 Si at 2.03 to 2.04 Å and 6 C at 2.38 to 2.39 Å."}}, "hops": [{"hop": 1, "between": ["A", "A"], "largest_moves": "Cl by 1.1 Å and C by 1.0 Å", "r2SCAN_energies_along_it_eV": [0.11, 0.12, 1.47, 0.48, 0.2, 0.06], "is_the_highest": true}, {"hop": 2, "between": ["A", "A"], "largest_moves": "Si by 1.4 Å and Cl by 0.8 Å", "r2SCAN_energies_along_it_eV": [0.07, 0.44, 1.24, 0.65, 0.06]}, {"hop": 3, "between": ["A", "A"], "largest_moves": "Cl by 1.1 Å", "r2SCAN_energies_along_it_eV": [0.07, 0.22, 0.51, 0.22, 0.07]}], "a_sequence_of_hops_that_repeats": [1, 2, 3], "at_the_highest_saddle": "Nearest to the guest are 1 C at 1.60 Å and 1 Si at 2.10 Å."}, "r2SCAN_as_relaxed_by_sites_in_the_supercell_eV": {"128": 1.47, "250": 1.47, "128, for the larger cell's form and saddle": 1.32}, "structures": {"about": "The cells are the host's r²SCAN ones. The atoms are those within 4.5 Å of the guest, in Å from it, as r²SCAN relaxed them. The saddle needn't lie beside the lowest form.", "space_group": "F-43m (216)", "conventional_cell_ang": [[4.356, 0.0, 0.0], [0.0, 4.356, 0.0], [0.0, 0.0, 4.356]], "supercell_ang": [[0.0, 10.891, 10.891], [10.891, 0.0, 10.891], [10.891, 10.891, 0.0]], "lowest_form": ["Cl 0.00 0.00 0.00", "C 0.34 -1.17 -1.17", "Si -1.66 0.79 0.79", "C 0.01 1.57 1.57", "Si 1.26 -2.05 0.25", "Si 1.26 0.25 -2.05", "C 2.21 1.37 -0.81", "C 2.21 -0.81 1.37", "Si 1.11 2.50 0.33", "Si 1.11 0.33 2.50", "C -2.29 1.48 -0.80", "C -2.29 -0.80 1.48", "Si -1.08 -1.98 -1.98", "C 0.03 1.36 -2.95", "C 0.03 -2.95 1.36", "Si -1.08 2.46 -1.85", "Si -1.08 -1.85 2.46", "Si 3.30 0.29 0.29", "C 0.01 3.56 -0.78", "C 0.01 -0.78 3.56", "C -2.16 -0.79 -2.96", "C -2.16 -2.96 -0.79", "Si -3.26 0.31 -1.87", "Si -3.26 -1.87 0.31", "Si -1.14 2.58 2.58", "C 2.31 -3.07 -0.84", "C 2.31 -0.84 -3.07", "Si -1.07 0.29 -4.05", "Si -1.07 -4.05 0.29", "Si -3.33 0.34 2.55", "Si -3.33 2.55 0.34", "C 0.05 -3.03 -3.03", "Si 3.34 -1.91 -1.91", "C 2.21 3.58 1.39", "C 2.21 1.39 3.58", "C -2.20 3.63 1.41", "C -2.20 1.41 3.63", "C -4.35 -0.78 -0.78"], "highest_saddle": ["Cl 0.00 0.00 0.00", "C -0.09 -0.10 -1.60", "Si -1.51 1.33 0.61", "Si 1.34 -1.51 0.62", "C -0.10 2.20 1.46", "C 2.20 -0.10 1.46", "Si 1.08 1.07 -2.18", "C -0.08 -2.36 1.44", "C -2.36 -0.08 1.44", "Si -1.26 -1.26 -2.16", "Si 1.02 1.02 2.48", "Si -1.19 -1.19 2.46", "C 2.05 2.05 -0.86", "C -2.29 2.11 -0.85", "C 2.11 -2.29 -0.85", "C -2.23 -2.24 -0.86", "Si 0.98 3.17 0.25", "Si 3.17 0.98 0.25", "C -0.09 -0.09 3.53", "Si -3.35 -1.16 0.25", "Si -1.16 -3.35 0.25", "C -0.09 2.17 -3.13", "C 2.17 -0.09 -3.13", "Si -1.16 3.18 -1.95", "Si 3.18 -1.16 -1.95", "C -2.34 -0.09 -3.13", "C -0.09 -2.34 -3.13", "Si -3.35 0.98 -1.95", "Si 0.99 -3.35 -1.95", "Si 3.25 -1.20 2.50", "Si -1.20 3.25 2.50", "Si 1.02 -3.41 2.49", "Si -3.41 1.02 2.49", "C -0.09 4.26 -0.84", "C 4.26 -0.09 -0.84", "Si -1.19 1.01 -4.15", "Si 1.02 -1.20 -4.15"]}, "notes_on_the_results": {"doubts": ["At the lowest form or the saddle a carrier is only weakly bound, and spreads over much of the supercell."]}, "warnings_in_any_run_including_those_set_aside": {"cutoff_below_recommended": "The cutoff of 420 eV is below the recommended 500 eV.", "neb_end_point": "The last end point has a residual force of 0.15 eV/Å, so the barrier from this end point is underestimated.", "lost_moment": "An atom or the cell lost its initial magnetic moment.", "gap_may_close": "The band gap may be spurious or overestimated because this calculation uses exact exchange with too few k-points."}, "run_times": ["a first look at one charge, with several r²SCAN relaxations side by side, in our DFT code (129 atoms): 156 s on 16 vCPUs (AMD EPYC).", "a stretch of the search, which is many r²SCAN relaxations and elastic bands, in our DFT code, 2 runs (129 to 251 atoms): 1,681 to 3,890 s each on 16 vCPUs (AMD EPYC).", "r²SCAN single point, in our DFT code, 2 runs (129 atoms): 13 to 22 s each on 16 vCPUs (AMD EPYC).", "r²SCAN single point, at the higher cutoff and on the finer mesh, in our DFT code, 2 runs (251 atoms): 103 to 106 s each on 16 vCPUs (AMD EPYC).", "relaxations in r²SCAN and then in HSE06, in our DFT code (129 atoms): 90 s on 16 vCPUs (AMD EPYC).", "elastic bands in r²SCAN and then in HSE06, with their ends' relaxations, in our DFT code (129 atoms): 479 s on 16 vCPUs (AMD EPYC).", "HSE06 single point, in our DFT code (129 atoms): 59 s on 16 vCPUs (AMD EPYC).", "r²SCAN single points that test a closed shell against spin-polarised states, in our DFT code (251 atoms): 293 s on 16 vCPUs (AMD EPYC).", "r²SCAN and HSE06 single points that test a closed shell against spin-polarised states, in our DFT code, 2 runs (129 atoms): 330 to 366 s each on 16 vCPUs (AMD EPYC)."]}